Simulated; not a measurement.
{"material": "amorphous As₂₀Ga₁₅Ge₉Te₅₆", "nominal_atomic_percent": {"As": 20.0, "Ga": 15.0, "Ge": 9.0, "Te": 56.0}, "how_its_cells_were_made": "A learned potential (a NEP) cooled 6 melts of about 100 atoms (starting temperature 1200 K) at 0.7 K/ps, under 0.3 GPa, and another, PET-MAD, annealed them. VASP, in r²SCAN+rVV10 without spin, then relaxed each glass's atoms and volume at 0 K. The melts were cooled under a load, which was chosen to bring six trial glasses near their measured densities. So fast a quench leaves more disorder than a real glass has, and the composition may really crystallise or unmix.", "cell": "Number 6 of 6. One cell's values scatter about the glass's.", "atoms_in_the_cell": {"As": 21, "Ga": 15, "Ge": 9, "Te": 57}, "structure": {"method": "A learned potential's quench, last relaxed in r²SCAN+rVV10 by our DFT code.", "cubic_cell_side_angstrom": 14.969, "positions_angstrom": {"As": [[9.12, 0.94, 7.4], [7.63, 0.86, 9.38], [8.99, 3.97, 2.6], [9.47, 2.12, 4.18], [1.33, 4.85, 6.96], [0.72, 9.98, 6.42], [10.2, 8.06, 5.21], [2.09, 4.53, 1.1], [4.37, 12.99, 5.4], [6.74, 4.53, 10.38], [1.15, 8.77, 2.2], [0.01, 4.42, 4.87], [14.85, 11.24, 4.42], [3.77, 2.93, 11.78], [4.88, 6.0, 13.45], [4.45, 5.2, 11.14], [2.94, 9.17, 5.69], [8.53, 3.1, 6.24], [4.17, 9.94, 7.68], [2.18, 3.47, 4.03], [1.57, 11.22, 2.61]], "Ga": [[6.3, 10.12, 13.49], [12.49, 3.19, 7.42], [12.23, 14.48, 0.38], [11.24, 7.64, 11.16], [13.72, 5.19, 13.91], [13.76, 11.01, 14.67], [13.26, 6.7, 7.46], [10.4, 6.09, 0.07], [9.59, 6.17, 8.26], [1.33, 2.7, 12.7], [5.07, 13.11, 10.55], [3.27, 10.36, 11.59], [13.7, 14.19, 12.21], [3.65, 14.5, 3.62], [6.44, 12.39, 1.99]], "Ge": [[3.43, 11.05, 4.22], [9.95, 2.43, 0.96], [2.47, 6.04, 14.14], [5.99, 2.66, 8.9], [1.74, 8.43, 14.74], [0.49, 13.46, 5.31], [10.96, 11.78, 10.29], [7.13, 9.25, 4.49], [7.63, 0.74, 3.24]], "Te": [[14.67, 13.57, 14.62], [0.16, 9.55, 12.96], [11.16, 5.46, 2.51], [13.69, 2.16, 5.38], [1.13, 0.12, 3.4], [5.34, 6.08, 2.73], [5.85, 3.31, 6.2], [1.73, 2.11, 0.18], [5.84, 1.86, 13.02], [6.21, 13.9, 8.36], [3.69, 10.22, 14.21], [5.22, 1.8, 3.68], [9.46, 10.25, 4.0], [6.66, 10.24, 6.85], [1.96, 8.52, 10.3], [11.19, 11.01, 14.35], [12.6, 8.7, 9.05], [3.58, 1.83, 9.46], [3.97, 14.29, 12.56], [14.59, 5.32, 1.41], [5.87, 10.61, 10.87], [7.52, 7.81, 12.92], [12.02, 11.77, 6.17], [9.89, 8.76, 7.7], [11.23, 5.29, 6.35], [14.59, 7.74, 5.49], [7.72, 11.81, 14.77], [14.91, 1.29, 11.05], [2.51, 2.51, 6.53], [9.66, 9.7, 11.39], [10.05, 12.53, 7.91], [13.65, 9.4, 1.76], [4.55, 14.0, 1.26], [10.51, 5.29, 10.47], [3.14, 5.92, 4.39], [13.53, 12.17, 10.58], [14.35, 4.6, 8.79], [6.98, 5.89, 8.1], [5.33, 10.01, 2.68], [12.35, 1.76, 1.63], [2.35, 12.71, 10.8], [2.39, 13.29, 7.06], [0.81, 5.3, 12.23], [8.2, 7.39, 0.57], [9.4, 13.45, 11.58], [9.89, 3.8, 13.65], [12.25, 7.4, 13.66], [7.8, 13.29, 4.09], [11.0, 12.61, 1.61], [13.34, 14.21, 6.63], [5.75, 3.96, 14.87], [4.12, 7.59, 8.85], [7.58, 6.66, 4.46], [11.02, 1.78, 9.02], [11.21, 0.16, 12.83], [8.07, 0.67, 0.65], [12.5, 3.14, 12.78]]}}, "density": {"method": "The volume that VASP's r²SCAN+rVV10 gave after the learned potential's quench.", "known_error": "It was about 4% under the measured density in 32 chalcogenide glasses and films.", "g_per_cm3": 5.22}, "thermal_conductivity": {"method": "Calculated by the harmonic theory of Allen and Feldman, in r²SCAN+rVV10 without spin, by our plane-wave PAW DFT code. That relaxed the cell's atoms again at its volume, to 0.003 eV/Å, and found its force constants by perturbation theory, at 420 eV and Γ. They were interpolated to 4×4×4 wavevectors. The long-ranged forces of the Born charges are left out in this cell, where the filled and empty levels at that k-point, which may be a defect's, lie within 0.5 eV, and the levels there are smeared by 0.05 eV. A mode's diffusivity sums its couplings to the others by the heat flux, and we gave that sum's delta function a Gaussian's standard deviation of 0.32 meV, which is four spacings of the lower half of the modes. The modes have Bose–Einstein statistics, and the structure is frozen at every temperature. Anharmonicity, the long free paths of sound waves, any electrons' heat and a film's interfaces are left out.", "known_error": "It usually reads low, and it failed its check on changes. For about 35 chalcogenide glasses and films at room temperature, it gave a median of about 0.75 of the measured value, and 0.6 to 1.15 for eight in ten. Most bulk selenides read about 0.7, as did Ge₂Sb₂Te₅, the best-measured film, while one laboratory's films and two Te-rich glasses mostly read high. It followed the changes among bulk Ge–Ga–Se glasses, but among like tellurides it did worse than assuming none. Other temperatures are unchecked, and many such glasses soften or crystallise below 600 K.", "at_300_k_w_per_m_k": 0.128, "along_x_y_and_z_at_300_k_w_per_m_k": [0.13, 0.139, 0.117], "by_temperature_w_per_m_k": {"100 K": 0.12, "150 K": 0.125, "200 K": 0.127, "250 K": 0.128, "300 K": 0.128, "400 K": 0.129, "500 K": 0.129, "600 K": 0.129}}, "run_times": ["r²SCAN+rVV10 relaxation, perturbation theory and Allen–Feldman sums in our DFT code (102 atoms): 4,339 s on 16 vCPUs (AMD EPYC)."]}